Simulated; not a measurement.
{"step": "CHC(C)O* + O* → CC(C)O* + OH*", "face": "Ru(10-15)", "about": "Part of a network of reactions for the thermal atomic layer deposition of Ru on itself. The slab was cut from the crystal at rev-vdW-DF2's lattice (a = 2.711, c = 4.276 Å), and is 7.2 Å thick, with its lowest 50% of atoms held. It has narrow (0001) terraces, between steps of both close-packed sorts. In rev-vdW-DF2's tests of this slab with Cl, CO and an adatom, a finer k-mesh than the energies' moved an energy of adsorption by up to 0.01 eV (0.6%), a wider cell (where the site was the same) by 0.01 eV (0.6%), and more held layers by 0.13 eV (7.0%), where the percentages are of those energies' mean size.", "method": "Plane-wave PAW DFT in our DFT code. rev-vdW-DF2 made the structures and vibrations, from starts that learned potentials proposed, and r²SCAN+rVV10, optB88-vdW and RPBE are single points on those structures. optB88-vdW is close kin to rev-vdW-DF2, so their agreement shows little, and RPBE has no dispersion, so it binds large fragments too weakly. A star marks what is adsorbed. Each fragment is alone in its cell on a clean face, where a film that grows is crowded and rough. Energies are electronic, with no zero-point energy unless they say so. The slab is Ru80, with its lowest 40 atoms held, in a cell of 1.35 nm² by 22.5 Å, with a dipole correction. Its k-mesh is 2×2 shifted for structures and 3×3 for energies, which are extrapolated from a Gaussian smearing of 0.2 eV. Each energy had a search for lower electronic states. rev-vdW-DF2's also tested for a magnet, and the other methods have spin only where it found one. Wavenumbers are with the slab held still, so by the reduced mass the stretch of a bond to one of its atoms is too low, by up to about half where that atom is much the lighter. Reactants and products are each at their lowest found, and apart, from runs that aren't among those timed here. Atoms count as bonded within 1.22 times the sum of their covalent radii plus 0.1 Å, and hollows of different stacking aren't told apart.", "search": "The learned potential PET-MAD began 18 scans and 40 guesses with the bonds half made, and refined the lowest, which it also tried at 24 other places. Another learned potential climbed from 32 copies of the lowest tops. DFT tried 4 of the lowest paths, and a lower one may exist. Moves between sites and conformers are taken to be faster than the step. One calculator jumped between all these structures, which is the likely cause of any warning on its trajectory's energy.", "known_errors": ["Against 15 barriers of small molecules on Ru, Rh, Ir and NiAl, derived from measurements (three are those of functionals that match molecular beams, one of them RPBE), the mean absolute error was 0.41 eV (46% of the mean size) in rev-vdW-DF2, 0.50 (55%) in r²SCAN+rVV10, 0.35 (39%) in optB88-vdW and 0.16 (18%) in RPBE. On average rev-vdW-DF2 put the 7 from the gas 0.56 eV (77%) too low, the 5 splittings on the surface 0.29 eV (31%) too low and the 3 recombinations 0.28 eV (22%) too high. In rev-vdW-DF2, 29 differences between them of over 0.2 eV (0.87 on average) were 58% off, and 86% had the right sign. So rev-vdW-DF2 missed our pass mark (0.2 eV and 25%, with differences under 50% off and 85% right in sign). RPBE met it. Trends between faces are barely tested. No measured case had a halogen, a precursor or a large ligand, or was on Mo or a silicide.", "A random 162 steps were searched again on PET-MAD alone, about three times as hard and from another seed. In rev-vdW-DF2 its top was over 0.1 eV lower (about 14% of a typical barrier) in 24, and that much higher in 11. Only 10 of the lower ones were converged saddles that lead to the products, and those were at most 0.5 eV lower.", "As a test of the program alone, VASP made r²SCAN+rVV10 single points on the same structures for 1099 steps of smaller fragments without spin. Its barriers differed from our DFT code's by a mean 0.004 eV (0.6% of their mean size), and by at most 0.03."], "outcome": "The top is a saddle that was converged on DFT's forces, with a negative curvature along its mode. DFT relaxations from its two sides gave the structures before and after it. Those could stop at 0.05 eV/Å, so either may be a shelf and no true minimum.", "top_above_the_reactants_eV": {"rev-vdW-DF2": 1.67, "r²SCAN+rVV10": 1.77, "optB88-vdW": 1.76, "RPBE": 1.71, "range": "0.10 eV, 6% of their mean size (0.10 eV without RPBE)"}, "reaction_energy_eV": {"rev-vdW-DF2": 0.41, "r²SCAN+rVV10": 0.41, "optB88-vdW": 0.46, "RPBE": 0.37, "range": "0.09 eV, 22% of their mean size (0.05 eV without RPBE)", "signs": "agree"}, "rates": {"about": "By transition-state theory, at kT/h over the highest in free energy of the top and the two sides, with no tunnelling, diffusion or count of equivalent paths. Where two fragments meet, a constant is per site, and is to be multiplied by both coverages. The adsorbate's atoms vibrate harmonically on a rigid slab, with imaginary modes and those under 50 cm⁻¹ raised to that, which understates the entropy of what is loosely bound.", "°C": [200, 300, 400], "forward": {"rev-vdW-DF2_zero_point_change_to_the_top_eV": -0.17, "rev-vdW-DF2_prefactor_over_the_top_at_300_°C_per_s": "1.6e+13", "log10_rate_constant_per_s": {"rev-vdW-DF2": [-2.8, 0.0, 2.1], "r²SCAN+rVV10": [-3.9, -0.9, 1.3], "optB88-vdW": [-3.9, -0.8, 1.3], "RPBE": [-3.3, -0.4, 1.7], "range": [1.1, 0.9, 0.8], "range_without_RPBE": [1.1, 0.9, 0.8]}}, "backward": {"rev-vdW-DF2_zero_point_change_to_the_top_eV": -0.15, "rev-vdW-DF2_prefactor_over_the_top_at_300_°C_per_s": "6.5e+12", "log10_rate_constant_per_s": {"rev-vdW-DF2": [1.0, 3.1, 4.6], "r²SCAN+rVV10": [-0.1, 2.2, 3.8], "optB88-vdW": [0.5, 2.7, 4.3], "RPBE": [0.1, 2.3, 3.9], "range": [1.1, 0.9, 0.8], "range_without_RPBE": [1.1, 0.9, 0.8]}}}, "in_rev-vdW-DF2": {"apart": {"CHC(C)O*": "C to 3 Ru; C to 1 Ru; C to 2 Ru; O to 1 Ru", "O*": "O to 2 Ru", "CC(C)O*": "C to 3 Ru (×2); C to 2 Ru; O to 1 Ru", "OH*": "O to 2 Ru"}, "along_the_path": {"before": {"eV_against_the_top_on_the_structures_mesh": -1.62, "parting_C3–H4_Å": 1.12, "forming_H4–O6_Å": 3.22, "bonded": "C to 4 Ru; C to 2 Ru; C to 3 Ru; O to 1 Ru; O to 2 Ru"}, "top": {"eV_against_the_top_on_the_structures_mesh": 0.0, "parting_C3–H4_Å": 1.47, "forming_H4–O6_Å": 1.24, "bonded": "C to 4 Ru; C to 2 Ru; C to 3 Ru; O to 1 Ru; O to 3 Ru"}, "after": {"eV_against_the_top_on_the_structures_mesh": -1.14, "parting_C3–H4_Å": 3.51, "forming_H4–O6_Å": 0.98, "bonded": "C to 4 Ru; C to 2 Ru; C to 3 Ru; O to 1 Ru; O to 2 Ru"}}, "at_the_top": {"bonds_to_the_slab_Å": {"C1–Ru(s)": [1.98, 2.03, 2.39, 2.4], "C2–Ru(s)": [2.35, 2.41], "C3–Ru(s)": [2.01, 2.19, 2.3], "O5–Ru(s)": [2.07], "O6–Ru(s)": [2.04, 2.21, 2.22]}, "own_bonds_Å": {"C1–C2": 1.46, "C2–C3": 1.44, "C2–O5": 1.33, "H4–O6": 1.24}, "bader_charge_e": -1.97, "bader_charges_e": {"C1": -0.5, "C2": 0.6, "C3": -0.55, "H4": 0.43, "O5": -1.01, "O6": -0.94}, "work_function_eV": {"clean": 4.87, "with_it": 5.2}, "d_band_centre_of_the_bonded_atoms_when_clean_eV": -1.44, "largest_move_of_a_slab_atom_Å": 0.12, "wavenumbers_cm-1": "1640i 163 214 250 261 296 350 358 452 481 592 609 670 919 974 1148 1230 1329", "structure_Å": "C1 0.00 0.00 0.16; C2 -0.37 -1.24 0.83; C3 -1.69 -1.72 0.50; H4 -2.60 -2.58 1.26; O5 0.58 -1.87 1.51; O6 -3.65 -3.24 1.26; Ru(s) -0.51 -1.69 -1.47; Ru(s) -0.79 1.01 -1.41; Ru(s) 1.84 -1.50 -0.08; Ru(s) 1.50 1.27 -0.12; Ru(s) -2.90 -0.61 -0.67; Ru(s) -2.57 -3.35 -0.67; Ru(s) -4.88 -2.21 -0.01; Ru(s) -4.52 -4.86 0.01"}}, "run_times": ["a search for a fragment's poses with the learned potential PET-MAD (85 atoms): 287 s on 16 vCPUs (AMD EPYC).", "a search for a step's saddles with the learned potential PET-MAD (86 atoms): 1,279 s on 16 vCPUs (Intel Xeon).", "rev-vdW-DF2 search for a saddle and its ends in our DFT code, with the learned potential PET-MAD choosing the steps, 2 runs (86 atoms): 685 to 2,765 s each on 16 vCPUs (AMD EPYC, Intel Xeon).", "rev-vdW-DF2 relaxation of a slab in our DFT code (80 atoms): 45 s on 16 vCPUs (AMD EPYC).", "rev-vdW-DF2 single point on a slab in our DFT code, with a search for lower electronic states, 3 runs (80 to 86 atoms): 29 to 889 s each on 16 vCPUs (AMD EPYC, Intel Xeon).", "r²SCAN+rVV10 single point on a slab in our DFT code, with a search for lower electronic states, 2 runs (80 to 86 atoms): 156 to 532 s each on 16 vCPUs (AMD EPYC, Intel Xeon).", "optB88-vdW single point on a slab in our DFT code, with a search for lower electronic states, 2 runs (80 to 86 atoms): 54 to 84 s each on 16 vCPUs (AMD EPYC).", "RPBE single point on a slab in our DFT code, with a search for lower electronic states, 2 runs (80 to 86 atoms): 37 to 132 s each on 16 vCPUs (AMD EPYC, Intel Xeon).", "searches for saddles and their ends with a learned potential, and not DFT (86 atoms): 14 s on one shared H100.", "rev-vdW-DF2 force constants of an adsorbate by finite differences in our DFT code (86 atoms): 2,306 s on 16 vCPUs (Intel Xeon)."]}